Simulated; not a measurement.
{"formula": "Ti2O3", "space_group": "R-3c", "property": "relaxed structure and ground state", "method": {"name": "BLYP", "program": "dft", "in_general": "The crystal is relaxed with density functional theory in a plane-wave PAW code, using BLYP, a GGA functional, with spin. DFT starts from a learned potential's guess (PET-MAD or PET-OMat) where that lies near the starting structure, and from the starting structure too where the guess goes far. A few collinear magnetic orders are tried wherever a moment survives, and the relaxation keeps the starting symmetry unless such an order lowers it. All this is at 0 K, for perfectly ordered crystals, without zero-point energy, spin–orbit coupling, a Hubbard U or long-range dispersion forces."}, "values": {"volume_Å3_per_atom": 10.82, "density_g_per_cm3": 4.41, "formation_energy_eV_per_atom": -3.022, "band_gap_eV": 0.0, "magnetic_order": "none"}, "structure": {"cell": {"a": 5.156, "c": 14.098}, "sites": [["Ti", "12c", 0, 0, 0.1545], ["O", "18e", 0.3125, 0, 0.25]], "relaxed_in": "BLYP", "starting_structure": "a measured one from the Crystallography Open Database", "before_relaxation": {"space_group": "R-3c", "cell": {"a": 5.149, "c": 13.642}, "sites": [["Ti", "12c", 0, 0, 0.155], ["O", "18e", 0.317, 0, 0.25]]}}, "measured": ["Measured at an unlisted temperature: a = 5.149 Å and c = 13.642 Å (Zeitschrift für Kristallographie 117, 235, 1962; COD 9008082). The relaxed volume is 3.6% larger. In the measured cell, the relaxed fractional coordinates put every atom within 0.03 Å of its measured place."], "notes_on_the_results": {"notes": ["Relaxed Ti₂O₃: space group R-3c, 10 atoms in the primitive cell, 10.82 Å³ per atom, 4.41 g/cm³", "Neighbours: Ti has 6 O (3 at 2.04 and 3 at 2.10 Å) [TiO₆ octahedron, angles 83 to 98°]. O has 4 Ti (2 at 2.04 and 2 at 2.10 Å). The shortest Ti–Ti distance is 2.69 Å.", "Formation energy: −3.022 eV per atom, from hcp Ti (space group P6_3/mmc) and O₂ molecules.", "Magnetism: no moments. No lower state came from starting with parallel or opposed spins.", "Band gap (BLYP): none, so it is a metal. The density of states at the Fermi level, averaged over about 0.1 eV, is 0.41 per eV per atom."]}, "run_times": {"this_calculation": ["BLYP single point, 11 runs: from 2 s (10 atoms, 200 k-points, light settings) to 20 s (20 atoms, 100 k-points, spin-polarised, light settings) on 4 vCPUs (AMD EPYC), summing to 98 s.", "BLYP relaxation (10 atoms, 432 k-points, 9 steps): 24 s on 4 vCPUs (AMD EPYC).", "BLYP single point with band energies (10 atoms, 432 k-points, bands at 209 k-points): 8 s on 4 vCPUs (AMD EPYC).", "Together these used 8.7 vCPU-minutes."]}}